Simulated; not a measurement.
{"material": "ScRu", "structure_type": "space group Pm-3m", "space_group": "Pm-3m (221)", "method": "Plane-wave PAW DFT, on a perfect, fully ordered crystal. r²SCAN, PBEsol and RPBE each relaxed it at 0 K within its space group, and searched its primitive cell for a lower electronic or magnetic state. Each keeps its own lattice. The main method is r²SCAN, whose lattice and moments any further method takes, with no such search. Spin–orbit coupling is left out unless it's named. The linearised Boltzmann equation was solved with harmonic phonons and their couplings from density-functional perturbation theory. It leaves out thermal expansion, anharmonicity, defects, and scattering by other electrons or by spins. A mean resistivity is that of the mean conductivity. A mean free path is the Fermi surface's ρλ over the resistivity, unless it's weighted by the current.", "lab_check": "This method missed its lab check. At room temperature the main method differed from the measured phonon-limited resistivities of 10 compounds by a factor of 1.6 on average (7 too low). Studies of one compound can differ by 70%. It differed from 16 less certain values, most of which include defects' resistance, by a factor of 1.9 on average (15 too low).", "conventional_cell_by_method": {"r²SCAN": {"a_A": 3.1935}, "PBEsol": {"a_A": 3.1671}, "RPBE": {"a_A": 3.2384}}, "primitive_cell_in_r²SCAN": {"vectors_A": [[3.1935, 0.0, 0.0], [0.0, 3.1935, 0.0], [0.0, 0.0, 3.1935]], "fractional_sites": [["Sc", 0.0, 0.0, 0.0], ["Ru", 0.5, 0.5, 0.5]]}, "by_method": {"r²SCAN": {"resistivity_uohm_cm": {"295 K": 6.7, "373 K": 8.68, "673 K": 16.0}, "at_295_K": {"mean_free_path_nm": 9.71, "current_weighted_mean_free_path_nm": 11.1}, "on_the_0_K_Fermi_surface": {"electron_phonon_coupling": 0.378, "transport_coupling": 0.348, "log_mean_phonon_meV": 18.0, "squared_plasma_energy_eV2": 57.7}}, "PBEsol": {"resistivity_uohm_cm": {"295 K": 8.11, "373 K": 10.4, "673 K": 18.1}, "at_295_K": {"mean_free_path_nm": 7.56, "current_weighted_mean_free_path_nm": 9.18}, "on_the_0_K_Fermi_surface": {"electron_phonon_coupling": 0.438, "transport_coupling": 0.408, "log_mean_phonon_meV": 18.0, "squared_plasma_energy_eV2": 57.2}}, "RPBE": {"resistivity_uohm_cm": {"295 K": 8.56, "373 K": 11.0, "673 K": 19.1}, "at_295_K": {"mean_free_path_nm": 7.52, "current_weighted_mean_free_path_nm": 9.03}, "on_the_0_K_Fermi_surface": {"electron_phonon_coupling": 0.416, "transport_coupling": 0.39, "log_mean_phonon_meV": 17.0, "squared_plasma_energy_eV2": 51.6}}, "r²SCAN with spin–orbit coupling": {"resistivity_uohm_cm": {"295 K": 7.09, "373 K": 9.18, "673 K": 16.8}, "at_295_K": {"mean_free_path_nm": 9.33, "current_weighted_mean_free_path_nm": 10.8}, "on_the_0_K_Fermi_surface": {"electron_phonon_coupling": 0.385, "transport_coupling": 0.354, "log_mean_phonon_meV": 18.0, "squared_plasma_energy_eV2": 55.8}}}, "mean_resistivity_at_295_K": {"range_across_methods_as_percent_of_their_mean": 24.0, "over_copper's_in_the_same_functional": {"r²SCAN": 4.04, "PBEsol": 5.0, "RPBE": 4.59, "r²SCAN with spin–orbit coupling": 4.27}}, "convergence_in_r²SCAN_at_295_K": {"meshes": {"electrons": [20, 20, 20], "phonons": [4, 4, 4], "scattering": [20, 20, 20]}, "compared_with": {"electrons": [30, 30, 30], "phonons": [6, 6, 6], "scattering": [28, 28, 28]}, "largest_change_of_the_resistivity_along_an_axis_percent": 0.5}, "run_times": ["r²SCAN relaxation of the crystal, with a search for lower electronic states, in the DFT code (2 atoms): 21 s on 32 vCPUs (Intel Xeon).", "PBEsol relaxation of the crystal, with a search for lower electronic states, in the DFT code (2 atoms): 17 s on 32 vCPUs (Intel Xeon).", "RPBE relaxation of the crystal, with a search for lower electronic states, in the DFT code (2 atoms): 35 s on 32 vCPUs (Intel Xeon).", "r²SCAN phonons and phonon-limited resistivity, in the DFT code, 3 runs (2 atoms): 102 to 445 s each on 32 vCPUs (AMD EPYC, Intel Xeon).", "PBEsol phonons and phonon-limited resistivity, in the DFT code, 2 runs (2 atoms): 61 to 78 s each on 32 vCPUs (AMD EPYC).", "RPBE phonons and phonon-limited resistivity, in the DFT code, 2 runs (2 atoms): 150 to 178 s each on 32 vCPUs (Intel Xeon).", "r²SCAN with spin–orbit coupling phonons and phonon-limited resistivity, in the DFT code, 2 runs (2 atoms): 718 to 745 s each on 32 vCPUs (Intel Xeon)."]}